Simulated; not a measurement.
{"material": "V₃Ir on ZnO(10-10)", "family": "contacts to zinc oxide and gallium oxide", "design": {"semiconductor": "ZnO", "face": "(10-10)", "contact": "V3Ir"}, "name": "V₃Ir on ZnO(10-10)", "semiconductor": "ZnO", "semiconductor_face": "(10-10)", "contact": "V3Ir", "contact_structure": "relaxed from COD 1523683", "contact_space_group": "Pm-3n", "spin": "none, so any magnetic order is left out", "terminating_element": null, "segregated_element": null, "method": "Periodic cells of alternating semiconductor and contact, each with two interfaces and its own orientation of the contact, which takes the strain. The learned potential PET-MAD chose each cell's endings and arrangement. Our DFT code then relaxed all but the semiconductor's middle in r²SCAN (PAW, 480 eV). A barrier joins r²SCAN's Fermi level to the bulk's HSE06 band edges through the electrostatic potential in that middle, with spin–orbit coupling in the valence edge. It and the interface energy are means of the cell's two interfaces. The interface energy is against the bulk semiconductor and the strained contact, whose strain energy is the learned potential's, at the chemical potentials given, which are in the middle of any range that is left free, and against the pure element for any added atoms. That with no reservoir has each cell at the potentials that favour it least, of those that the two crystals allow. A relaxation has settled once its forces are under 0.12 eV/Å and the next step promises under 0.03 eV, or once they are under 0.35 eV/Å and two steps have gained under 0.03 eV.", "check_against_measurements": {"summary": "This method failed its comparison with measurements on such contacts. Against published electron barriers of 28 contacts on ZnO and β-Ga₂O₃, it was 0.57 eV off (root mean square), and 0.28 eV too low on average. The difference between two contacts was 0.75 eV off, which is worse than the 0.25 eV of predicting none, as it makes barriers vary with the metal far more than measured ones do. Compounds and interface energies are unchecked. That comparison came before the search was made to favour stoichiometric faces, and a rerun of most of its cases was still worse than predicting none. The calculated gaps of ZnO and β-Ga₂O₃ are only 2.50 and 4.19 eV, against a measured 3.35 (as quoted in Allen's thesis, University of Canterbury, 2008) and 4.88 (as quoted by Mock et al., Physical Review B 96, 245205, 2017), so hole barriers are probably too low. So these values are this method's, and aren't known to be a real contact's.", "properties": {}}, "notes": ["with one cell, the barrier is that of the arrangement found, and another search could give a different one", "every interface is clean and at 0 K; the search lets the outer 3 to 4 Å of each crystal mix, which for a reactive metal can take up most or all of the contact, as that may be only 11 Å thick", "the search is short and can miss the lowest arrangement, and the barriers have no image lowering or band bending", "the k-mesh is shifted to leave out the zone's centre, so states at a band's very edge aren't sampled; a negative barrier means that the Fermi level lies in the band, and its size is rough", "VASP supplied the band edges' small steps from the k-mesh to the true extrema, and the spin–orbit shift", "in choosing the cells, any more or less O than a stoichiometric face has was priced at whichever end of the semiconductor's range of chemical potentials favours it least"], "caution": "Some of these results are doubtful; see the notes after them.", "electron_barrier_eV": -0.11, "hole_barrier_eV": 2.61, "hse06_band_gap_eV": 2.5, "interface_energy_J_per_m2": 1.13, "interface_energy_with_no_reservoir_J_per_m2": 1.6, "values_are": "means over the cells", "cells_without_a_result": 0, "barrier_standard_error_eV": 0.27, "barrier_standard_error_is": "from the 0.27 eV by which such a contact's cells usually scatter", "chemical_potentials_against_the_elements_eV": {"Zn": -1.64, "O": -1.64, "V": -0.38, "Ir": -1.13}, "cells": [{"contact_face": "(100)", "contact_strains_percent": [3.6, -3.7], "area_angstrom2": 67.7, "formula": "Ir18O72V56Zn70", "electron_barrier_eV": -0.11, "hole_barrier_eV": 2.61, "interface_energy_J_per_m2": 1.13, "rough_electron_barriers_at_the_semiconductors_upper_and_lower_faces_from_the_field_in_its_middle_eV": [-0.04, -0.18], "k_mesh": [4, 4, 1], "largest_force_eV_per_angstrom": 0.107, "relaxation_settled": true, "thickest_mixed_layer_angstrom": 0.0, "contact_atoms": 74, "contact_atoms_over_3.6_angstrom_from_the_semiconductors": 45, "structure_from_the_learned_potential": {"lattice_angstrom": [[-6.478, 0.0, 0.0], [-3.239, -10.451, 0.0], [-1.526, -0.002, 40.277]], "species": ["V", "V", "V", "V", "V", "V", "Ir", "V", "V", "V", "Ir", "Ir", "V", "V", "O", "O", "Zn", "Zn", "Zn", "Zn", "O", "O", "O", "O", "O", "Zn", "O", "Zn", "Zn", "Zn", "O", "Zn", "O", "Zn", "Zn", "Zn", "O", "O", "O", "O", "Zn", "O", "Zn", "O", "Zn", "Zn", "O", "O", "O", "O", "Zn", "Zn", "Zn", "Zn", "Zn", "O", "Zn", "O", "Zn", "O", "Zn", "O", "Zn", "O", "Zn", "O", "Zn", "O", "Zn", "O", "Zn", "O", "Zn", "O", "Zn", "O", "Zn", "O", "Zn", "O", "Zn", "O", "Zn", "O", "Zn", "O", "Zn", "O", "Zn", "O", "Zn", "O", "Zn", "O", "Zn", "O", "Zn", "O", "Zn", "O", "Zn", "O", "Zn", "O", "Zn", "O", "Zn", "O", "Zn", "O", "Zn", "O", "Zn", "O", "Zn", "O", "Zn", "O", "Zn", "Zn", "Zn", "Zn", "O", "O", "O", "O", "O", "Zn", "Zn", "O", "Zn", "O", "Zn", "O", "Zn", "Zn", "O", "Zn", "O", "O", "O", "Zn", "O", "O", "Zn", "Zn", "Zn", "Zn", "O", "O", "Zn", "Zn", "O", "O", "O", "O", "V", "V", "V", "V", "Ir", "V", "Ir", "V", "Ir", "V", "V", "V", "V", "V", "V", "V", "V", "V", "V", "V", "V", "Ir", "Ir", "Ir", "V", "V", "V", "Ir", "Ir", "Ir", "V", "V", "V", "V", "V", "V", "V", "V", "V", "V", "V", "V", "V", "V", "V", "Ir", "Ir", "Ir", "V", "V", "V", "Ir", "Ir", "Ir", "V", "V", "V", "V", "V", "V"], "cartesian_positions_angstrom": [[-0.334, -0.534, -15.757], [-3.526, -4.019, -15.74], [-6.781, -7.499, -15.647], [-4.401, -8.347, -14.593], [-4.409, -1.477, -14.577], [-2.678, -6.646, -14.561], [-5.15, -5.729, -14.562], [-6.018, -10.137, -14.531], [-7.519, -4.899, -14.521], [-5.969, -3.028, -14.543], [-8.398, -9.257, -14.531], [-1.957, -2.281, -14.468], [-3.52, -4.287, -13.23], [-0.289, -0.244, -13.22], [-4.984, -9.479, -13.101], [-2.116, -5.489, -13.036], [-5.086, -6.972, -12.379], [-8.211, -8.046, -12.347], [-1.6, -2.415, -12.093], [-5.029, -2.256, -12.098], [-4.227, -4.123, -11.653], [-6.387, -0.152, -11.516], [-8.117, -7.374, -10.507], [-4.889, -7.171, -10.455], [-1.64, -2.088, -10.231], [-1.487, -0.095, -10.159], [-4.874, -1.992, -10.157], [-8.097, -5.46, -10.133], [-4.802, -5.207, -10.12], [-4.965, -0.044, -10.041], [-6.44, -9.884, -9.464], [-6.456, -7.908, -9.458], [-6.505, -4.672, -9.38], [-3.299, -7.837, -9.402], [-3.263, -2.718, -9.312], [-6.491, -2.688, -9.275], [-3.137, -4.7, -9.24], [-3.276, -9.756, -9.102], [-6.485, -7.261, -7.604], [-3.246, -7.232, -7.534], [-3.229, -0.037, -7.478], [-3.237, -2.014, -7.483], [-6.478, -5.285, -7.432], [-6.487, -2.017, -7.451], [-3.221, -5.276, -7.342], [-6.488, -0.042, -7.291], [-4.871, -4.617, -6.546], [-8.056, -9.841, -6.534], [-1.588, -4.62, -6.516], [-4.904, -9.83, -6.516], [-8.096, -7.866, -6.573], [-4.872, -7.856, -6.566], [-4.853, -2.632, -6.516], [-1.632, -2.642, -6.507], [-1.616, -5.242, -4.624], [-8.096, -7.22, -4.719], [-4.862, -5.231, -4.638], [-4.861, -7.209, -4.716], [-8.089, -10.45, -4.636], [-4.858, -1.978, -4.681], [-4.866, -10.452, -4.628], [-1.62, -1.978, -4.676], [-3.239, -7.831, -3.74], [-3.239, -9.811, -3.74], [-6.478, -7.831, -3.74], [-6.478, -9.811, -3.74], [-6.478, -2.605, -3.74], [-6.478, -4.585, -3.74], [-3.239, -2.605, -3.74], [-3.239, -4.585, -3.74], [-6.478, -5.218, -1.87], [-6.478, -7.198, -1.87], [-3.239, -5.218, -1.87], [-3.239, -7.198, -1.87], [-6.478, -10.444, -1.87], [-3.239, -1.973, -1.87], [-3.239, -10.444, -1.87], [-6.478, -1.973, -1.87], [-8.097, -7.831, -0.935], [-8.097, -9.811, -0.935], [-4.858, -7.831, -0.935], [-4.858, -9.811, -0.935], [-4.858, -2.605, -0.935], [-4.858, -4.585, -0.935], [-1.619, -2.605, -0.935], [-1.619, -4.585, -0.935], [-4.858, -5.218, 0.935], [-4.858, -7.198, 0.935], [-1.619, -5.218, 0.935], [-8.097, -7.198, 0.935], [-4.858, -10.444, 0.935], [-1.619, -1.973, 0.935], [-8.097, -10.444, 0.935], [-4.858, -1.973, 0.935], [-6.478, -7.831, 1.87], [-6.478, -9.811, 1.87], [-3.239, -7.831, 1.87], [-3.239, -9.811, 1.87], [-3.239, -2.605, 1.87], [-3.239, -4.585, 1.87], [-6.478, -2.605, 1.87], [-6.478, -4.585, 1.87], [-3.239, -5.218, 3.74], [-3.239, -7.198, 3.74], [-6.478, -5.218, 3.74], [-6.478, -7.198, 3.74], [-3.239, -10.444, 3.74], [-6.478, -1.973, 3.74], [-6.478, -10.444, 3.74], [-3.239, -1.973, 3.74], [-4.86, -7.836, 4.642], [-4.855, -9.812, 4.661], [-8.096, -7.829, 4.657], [-8.099, -9.813, 4.686], [-1.616, -2.623, 4.644], [-1.619, -4.601, 4.703], [-4.86, -2.6, 4.657], [-4.862, -4.579, 4.672], [-1.593, -0.031, 6.485], [-4.898, -5.241, 6.505], [-4.86, -0.001, 6.535], [-8.097, -5.228, 6.565], [-4.873, -7.216, 6.526], [-1.577, -2.008, 6.54], [-4.847, -1.983, 6.552], [-8.109, -7.214, 6.557], [-6.44, -9.816, 7.418], [-3.212, -2.643, 7.401], [-3.26, -7.868, 7.419], [-3.285, -4.614, 7.456], [-6.484, -7.834, 7.446], [-3.256, -9.851, 7.493], [-6.45, -2.648, 7.471], [-6.469, -4.627, 7.541], [-3.139, -0.045, 9.214], [-3.413, -5.256, 9.275], [-3.132, -1.996, 9.29], [-6.49, -0.041, 9.338], [-3.349, -7.255, 9.319], [-6.447, -7.246, 9.367], [-6.397, -2.012, 9.39], [-6.439, -5.257, 9.421], [-8.039, -9.797, 10.03], [-1.709, -4.595, 10.092], [-4.888, -8.047, 10.18], [-4.73, -2.605, 10.186], [-1.56, -2.662, 10.258], [-8.131, -7.76, 10.297], [-4.869, -9.988, 10.452], [-4.887, -4.563, 10.454], [-2.123, -5.585, 11.655], [-7.561, -10.229, 11.795], [-1.49, -2.033, 12.164], [-4.077, -2.628, 12.166], [-6.491, -5.493, 12.414], [-3.406, -9.095, 12.458], [-1.436, -0.175, 12.474], [-5.05, -4.24, 12.551], [-8.52, -7.797, 12.89], [-2.646, -3.045, 13.554], [-3.44, -5.71, 13.836], [-4.276, -1.512, 13.825], [-6.632, -9.262, 13.854], [-5.902, -6.632, 13.919], [-6.688, -2.339, 13.885], [-7.465, -4.906, 13.971], [-9.159, -10.195, 13.996], [-4.287, -8.33, 14.034], [-1.844, -0.518, 15.051], [-5.079, -4.007, 15.057], [-8.321, -7.537, 15.094], [-5.883, -1.418, 16.23], [-5.897, -8.372, 16.273], [-2.652, -4.88, 16.213], [-1.032, -3.135, 16.192], [-7.501, -10.128, 16.22], [-4.263, -6.62, 16.238], [-3.44, -2.294, 16.175], [-3.46, -9.251, 16.306], [-6.692, -5.765, 16.27], [-5.074, -4.014, 17.407], [-1.844, -0.547, 17.411], [-8.315, -7.496, 17.443], [-6.694, -2.282, 18.602], [-6.696, -9.245, 18.626], [-3.453, -5.759, 18.62], [-9.111, -10.12, 18.633], [-5.878, -6.626, 18.641], [-2.644, -3.143, 18.598], [-4.261, -1.421, 18.594], [-4.269, -8.374, 18.645], [-7.512, -4.887, 18.616], [-5.069, -4.018, 19.805], [-1.837, -0.54, 19.801], [-8.311, -7.501, 19.852], [-5.876, -1.412, 20.985], [-5.879, -8.375, 21.01], [-2.638, -4.89, 20.998], [-1.031, -3.142, 20.985], [-7.506, -10.113, 20.999], [-4.264, -6.624, 21.011], [-3.454, -2.277, 20.993], [-3.457, -9.249, 21.008], [-6.69, -5.752, 21.003], [-5.064, -4.016, 22.202], [-1.843, -0.541, 22.202], [-8.31, -7.501, 22.219], [-6.695, -2.28, 23.356], [-6.707, -9.246, 23.378], [-3.438, -5.758, 23.388], [-9.128, -10.12, 23.372], [-5.877, -6.632, 23.376], [-2.651, -3.146, 23.396], [-4.26, -1.414, 23.388], [-4.263, -8.369, 23.381], [-7.494, -4.878, 23.372]]}, "structure_relaxed_in_r2scan": {"lattice_angstrom": [[-6.478, 0.0, 0.0], [-3.239, -10.451, 0.0], [-1.52, -0.024, 40.246]], "species": ["V", "V", "V", "V", "V", "V", "Ir", "V", "V", "V", "Ir", "Ir", "V", "V", "O", "O", "Zn", "Zn", "Zn", "Zn", "O", "O", "O", "O", "O", "Zn", "O", "Zn", "Zn", "Zn", "O", "Zn", "O", "Zn", "Zn", "Zn", "O", "O", "O", "O", "Zn", "O", "Zn", "O", "Zn", "Zn", "O", "O", "O", "O", "Zn", "Zn", "Zn", "Zn", "Zn", "O", "Zn", "O", "Zn", "O", "Zn", "O", "Zn", "O", "Zn", "O", "Zn", "O", "Zn", "O", "Zn", "O", "Zn", "O", "Zn", "O", "Zn", "O", "Zn", "O", "Zn", "O", "Zn", "O", "Zn", "O", "Zn", "O", "Zn", "O", "Zn", "O", "Zn", "O", "Zn", "O", "Zn", "O", "Zn", "O", "Zn", "O", "Zn", "O", "Zn", "O", "Zn", "O", "Zn", "O", "Zn", "O", "Zn", "O", "Zn", "O", "Zn", "O", "Zn", "Zn", "Zn", "Zn", "O", "O", "O", "O", "O", "Zn", "Zn", "O", "Zn", "O", "Zn", "O", "Zn", "Zn", "O", "Zn", "O", "O", "O", "Zn", "O", "O", "Zn", "Zn", "Zn", "Zn", "O", "O", "Zn", "Zn", "O", "O", "O", "O", "V", "V", "V", "V", "Ir", "V", "Ir", "V", "Ir", "V", "V", "V", "V", "V", "V", "V", "V", "V", "V", "V", "V", "Ir", "Ir", "Ir", "V", "V", "V", "Ir", "Ir", "Ir", "V", "V", "V", "V", "V", "V", "V", "V", "V", "V", "V", "V", "V", "V", "V", "Ir", "Ir", "Ir", "V", "V", "V", "Ir", "Ir", "Ir", "V", "V", "V", "V", "V", "V"], "cartesian_positions_angstrom": [[-0.335, -0.489, -15.69], [-3.546, -4.008, -15.643], [-6.784, -7.463, -15.548], [-4.362, -8.362, -14.537], [-4.385, -1.386, -14.564], [-2.679, -6.595, -14.478], [-5.164, -5.739, -14.503], [-6.0, -10.084, -14.474], [-7.524, -4.871, -14.452], [-5.991, -3.04, -14.505], [-8.382, -9.21, -14.492], [-1.978, -2.23, -14.453], [-3.442, -4.226, -13.215], [-0.302, -0.246, -13.218], [-5.003, -9.407, -13.012], [-2.093, -5.47, -12.912], [-5.11, -7.077, -12.367], [-8.178, -8.007, -12.326], [-1.416, -2.461, -12.106], [-5.08, -2.237, -12.094], [-4.315, -4.077, -11.697], [-6.375, 0.089, -11.51], [-8.122, -7.336, -10.48], [-4.886, -7.145, -10.431], [-1.616, -2.027, -10.254], [-1.463, -0.012, -10.229], [-4.879, -1.924, -10.153], [-8.111, -5.401, -10.232], [-4.824, -5.172, -10.185], [-4.972, 0.031, -10.095], [-6.432, -9.853, -9.48], [-6.464, -7.875, -9.456], [-6.526, -4.634, -9.399], [-3.295, -7.816, -9.393], [-3.25, -2.665, -9.365], [-6.488, -2.642, -9.283], [-3.147, -4.656, -9.285], [-3.278, -9.726, -9.06], [-6.486, -7.237, -7.585], [-3.244, -7.201, -7.511], [-3.223, -0.013, -7.525], [-3.232, -1.994, -7.496], [-6.484, -5.255, -7.476], [-6.486, -2.004, -7.434], [-3.22, -5.24, -7.401], [-6.487, -0.028, -7.292], [-4.872, -4.602, -6.557], [-8.043, -9.828, -6.528], [-1.592, -4.605, -6.522], [-4.912, -9.814, -6.506], [-8.097, -7.853, -6.578], [-4.87, -7.841, -6.571], [-4.842, -2.616, -6.534], [-1.638, -2.626, -6.52], [-1.616, -5.237, -4.649], [-8.096, -7.216, -4.704], [-4.861, -5.223, -4.667], [-4.861, -7.203, -4.7], [-8.086, -10.447, -4.655], [-4.857, -1.978, -4.674], [-4.868, -10.449, -4.645], [-1.621, -1.976, -4.667], [-3.239, -7.831, -3.74], [-3.239, -9.811, -3.74], [-6.478, -7.831, -3.74], [-6.478, -9.811, -3.74], [-6.478, -2.605, -3.74], [-6.478, -4.585, -3.74], [-3.239, -2.605, -3.74], [-3.239, -4.585, -3.74], [-6.478, -5.218, -1.87], [-6.478, -7.198, -1.87], [-3.239, -5.218, -1.87], [-3.239, -7.198, -1.87], [-6.478, -10.444, -1.87], [-3.239, -1.973, -1.87], [-3.239, -10.444, -1.87], [-6.478, -1.973, -1.87], [-8.097, -7.831, -0.935], [-8.097, -9.811, -0.935], [-4.858, -7.831, -0.935], [-4.858, -9.811, -0.935], [-4.858, -2.605, -0.935], [-4.858, -4.585, -0.935], [-1.619, -2.605, -0.935], [-1.619, -4.585, -0.935], [-4.858, -5.218, 0.935], [-4.858, -7.198, 0.935], [-1.619, -5.218, 0.935], [-8.097, -7.198, 0.935], [-4.858, -10.444, 0.935], [-1.619, -1.973, 0.935], [-8.097, -10.444, 0.935], [-4.858, -1.973, 0.935], [-6.478, -7.831, 1.87], [-6.478, -9.811, 1.87], [-3.239, -7.831, 1.87], [-3.239, -9.811, 1.87], [-3.239, -2.605, 1.87], [-3.239, -4.585, 1.87], [-6.478, -2.605, 1.87], [-6.478, -4.585, 1.87], [-3.239, -5.218, 3.74], [-3.239, -7.198, 3.74], [-6.478, -5.218, 3.74], [-6.478, -7.198, 3.74], [-3.239, -10.444, 3.74], [-6.478, -1.973, 3.74], [-6.478, -10.444, 3.74], [-3.239, -1.973, 3.74], [-4.86, -7.837, 4.655], [-4.855, -9.814, 4.651], [-8.096, -7.827, 4.672], [-8.099, -9.811, 4.677], [-1.615, -2.623, 4.661], [-1.618, -4.601, 4.694], [-4.861, -2.6, 4.67], [-4.862, -4.579, 4.662], [-1.596, -0.022, 6.496], [-4.893, -5.233, 6.517], [-4.866, 0.009, 6.548], [-8.091, -5.218, 6.582], [-4.876, -7.207, 6.515], [-1.58, -2.001, 6.54], [-4.854, -1.973, 6.544], [-8.107, -7.204, 6.55], [-6.444, -9.798, 7.403], [-3.22, -2.638, 7.416], [-3.259, -7.852, 7.436], [-3.279, -4.605, 7.448], [-6.484, -7.816, 7.471], [-3.26, -9.835, 7.486], [-6.45, -2.636, 7.5], [-6.465, -4.614, 7.533], [-3.148, -0.02, 9.222], [-3.405, -5.228, 9.305], [-3.162, -1.971, 9.272], [-6.501, -0.014, 9.365], [-3.352, -7.224, 9.304], [-6.452, -7.222, 9.368], [-6.396, -1.983, 9.39], [-6.429, -5.227, 9.457], [-8.044, -9.768, 10.03], [-1.698, -4.557, 10.091], [-4.884, -8.039, 10.172], [-4.735, -2.581, 10.229], [-1.578, -2.622, 10.247], [-8.143, -7.733, 10.316], [-4.885, -9.964, 10.426], [-4.874, -4.527, 10.44], [-2.086, -5.558, 11.677], [-7.536, -10.122, 11.807], [-1.591, -2.023, 12.12], [-4.099, -2.591, 12.198], [-6.469, -5.416, 12.438], [-3.461, -9.144, 12.491], [-1.437, -0.216, 12.552], [-5.055, -4.172, 12.65], [-8.57, -7.799, 12.927], [-2.586, -3.026, 13.58], [-3.424, -5.73, 13.858], [-4.272, -1.469, 13.834], [-6.681, -9.222, 13.915], [-5.916, -6.591, 13.937], [-6.666, -2.316, 13.992], [-7.456, -4.861, 14.015], [-9.171, -10.176, 14.04], [-4.287, -8.321, 14.059], [-1.85, -0.536, 15.061], [-5.038, -3.996, 15.082], [-8.312, -7.5, 15.125], [-5.876, -1.387, 16.266], [-5.872, -8.348, 16.291], [-2.663, -4.858, 16.252], [-1.026, -3.131, 16.252], [-7.48, -10.118, 16.261], [-4.266, -6.624, 16.267], [-3.447, -2.27, 16.212], [-3.452, -9.245, 16.334], [-6.684, -5.741, 16.3], [-5.073, -4.009, 17.458], [-1.83, -0.536, 17.449], [-8.302, -7.496, 17.478], [-6.69, -2.27, 18.648], [-6.686, -9.24, 18.665], [-3.45, -5.748, 18.659], [-9.112, -10.117, 18.663], [-5.882, -6.625, 18.661], [-2.644, -3.139, 18.629], [-4.254, -1.401, 18.627], [-4.265, -8.355, 18.667], [-7.507, -4.869, 18.646], [-5.07, -4.013, 19.835], [-1.831, -0.525, 19.83], [-8.308, -7.488, 19.881], [-5.886, -1.398, 21.03], [-5.883, -8.361, 21.044], [-2.645, -4.874, 21.048], [-1.023, -3.149, 21.034], [-7.5, -10.117, 21.037], [-4.256, -6.617, 21.051], [-3.454, -2.271, 21.018], [-3.449, -9.236, 21.028], [-6.693, -5.75, 21.025], [-5.072, -4.014, 22.235], [-1.832, -0.528, 22.225], [-8.308, -7.492, 22.232], [-6.696, -2.273, 23.398], [-6.699, -9.237, 23.407], [-3.44, -5.742, 23.437], [-9.11, -10.113, 23.395], [-5.87, -6.644, 23.407], [-2.649, -3.153, 23.42], [-4.261, -1.391, 23.4], [-4.253, -8.338, 23.405], [-7.5, -4.87, 23.406]]}}], "notes_on_the_results": {"notes": ["at electron barriers under 0.37 eV the Fermi level is inside r²SCAN's own conduction band, whose electrons may hold the barrier up", "the search could add or remove atoms at the chemical potentials given, as if from a reservoir, and the interface energy includes what that gained; had the two crystals been their only source, with pure elements left over, the same cells would give 1.60 J/m², or less if those elements reacted in turn"]}, "run_times": ["structure search with the learned potential PET-MAD (216 atoms): 1,012 s on 16 vCPUs (AMD EPYC).", "r²SCAN relaxation in our DFT code (216 atoms): 788 s on 16 vCPUs (AMD EPYC).", "r²SCAN single point in our DFT code (216 atoms): 792 s on 60 vCPUs (AMD EPYC)."]}